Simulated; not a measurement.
{"formula": "BaLa4Mn5O15", "space_group": "C2/m", "property": "electric field gradients and quadrupole couplings", "method": {"name": "r²SCAN+U (U = 1.7 eV on Mn)", "program": "dft", "known_error": "In our tests on 74 crystals, none a known magnet or with a U, 83 quadrupole couplings lay typically 10% from the measured ones, but small ones can be far off, and in four salts with nearly degenerate d orbitals Fe's Mössbauer splittings were mostly 1.6 to 3 times too large."}, "notes": ["The gradients are those of the magnetic state, whose order, uneven filling of the orbitals or slight distortion can give a site a gradient or an asymmetry that the structure's symmetry forbids. An NQR line leaves out the hyperfine field of that order, which would split it.", "The remaining notes are on the crystal's structure and ground state.", "r²SCAN+U can choose the wrong magnetic order, or give one to a crystal that really has none."], "caution": "Some of these results are doubtful; see the notes after them.", "values": {"sites": null}, "structure": {"cell": {"a": 16.58, "b": 5.531, "c": 6.773, "beta": 105.8}, "sites": [["Ba", "2a", 0, 0, 0], ["La", "4i", 0.2008, 0, 0.7973], ["La", "4i", 0.4013, 0, 0.5934], ["Mn", "2c", 0, 0, 0.5], ["Mn", "4i", 0.2013, 0, 0.2997], ["Mn", "4i", 0.3997, 0, 0.1007], ["O", "2b", 0, 0.5, 0], ["O", "4f", 0.25, 0.25, 0.5], ["O", "4i", 0.1038, 0, 0.4088], ["O", "4i", 0.3043, 0, 0.2181], ["O", "8j", 0.0504, 0.2568, 0.6899], ["O", "8j", 0.1587, 0.2546, 0.0976]], "relaxed_in": "r²SCAN+U (U = 1.7 eV on Mn)", "starting_structure": "a calculated one from the Alexandria database"}, "ground_state": {"method": "r²SCAN+U", "program": "dft", "energy_above_hull_meV_per_atom": 11, "magnetic_order": "ferromagnetic", "kind_of_order_is_decided_in_this_method": false}, "notes_on_the_results": {"notes": ["The gradients are for atoms at rest. Vzz is the tensor's principal value of largest size, in 10²¹ V/m², and η its asymmetry. C_Q is the size of eQVzz/h, for ⁵⁵Mn, which has spin 5/2 and Q = +330 mb (Stone, IAEA, INDC(NDS)-0833, 2021). A site's number counts its element's sites in the structure's order. None is given as a value, since a gradient at Mn didn't settle.", "At Mn1, Vzz = +0.86 at 63° to its shortest bond (to O) and η = 0.84, so ⁵⁵Mn has C_Q = 6.82 MHz and its highest NQR line at 1.85 MHz. A coarser mesh of k-points changes it by 11%.", "At Mn2, Vzz = +0.43 at 62° to its shortest bond (to O) and η = 0.84, so ⁵⁵Mn has C_Q = 3.40 MHz and its highest NQR line at 0.922 MHz. A coarser mesh of k-points changes it by 16%.", "The gradient at Mn3 didn't settle, since its Vzz of about +0.60 changes by 0.17 on a coarser mesh of k-points.", "By Löwdin's projections, Mn1's d orbitals hold 5.06 electrons, and dxy + dx²−y² − (dxz + dyz)/2 − dz² is −0.02, with z along the axis of Vzz; Mn2's d orbitals hold 5.05 electrons, and dxy + dx²−y² − (dxz + dyz)/2 − dz² is −0.01, with z along the axis of Vzz. These counts move charge from anions to cations, so they compare only between sites with like neighbours, and to about 0.03 electron. A positive imbalance makes Vzz more positive, but uneven p orbitals, which aren't counted, often outweigh it.", "Vzz at other sites: Ba −4.65 (with η = 0.97, so of unsure sign), La1 −1.77 (with η = 0.93, so of unsure sign), La2 −2.49 (with η = 0.84, so of unsure sign), O1 +7.73, O2 +6.69, O3 +6.88, O4 +6.71, O5 +6.94, O6 +6.92.", "At another element's site that isn't called unsure, a coarser mesh of k-points may change the gradient by up to a quarter, or by 0.04 × 10²¹ V/m² where it is small.", "The remaining notes are on the crystal's structure and ground state.", "The electrons with a U may settle in several states, and this is the lowest that a search found in this cell.", "The crystal comes out as a metal with its U, which suits insulators: a U favours moments, and an order of charges or orbitals that would open a gap can be missed."]}, "run_times": {"this_property": ["r²SCAN+U single point with electric field gradients, 2 runs (25 atoms, spin-polarised): 49 s (200 k-points) and 1.7 min (384 k-points) on 16 vCPUs (AMD EPYC).", "r²SCAN+U single point (25 atoms, 324 k-points, spin-polarised): 2.1 min on 16 vCPUs (AMD EPYC).", "Together these used 73 vCPU-minutes."]}}